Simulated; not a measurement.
{"formula": "K2SnSi3O9", "space_group": "P6_3/m", "property": "orbital make-up of the electronic states", "method": {"name": "r²SCAN, with Löwdin's projections of the states", "program": "our DFT code", "known_error": "In our tests on 61 crystals, our DFT code and VASP agreed within 0.05 eV on a centre and 1 point on a share nine times in ten, but another choice of orbitals often changes a share by 10 to 60% of itself, and typically moves a centre by 0.1 eV, or by 0.3 for an early metal's d and 0.7 for a metal's p."}, "notes": ["Our DFT code projects the states on free atoms' orbitals, made orthogonal by Löwdin's method, and our own script averages over energy, so counts and shares are approximate.", "A shell's centre is the mean energy of the middle 80% of its filled states, over all its element's atoms, and its marks are the means around their 10% and 90% points. Its count includes its share of the bonds, so a formally empty shell has one too.", "What a shell has below the lowest energy that is counted, as in the 2s bands of N, O and F, is left out, so its count can be short.", "Energies are from the valence-band top, and states are counted down to −12 eV, or −17 for K 3p and Sn 5s. A shell may have gaps between its marks, so its centre is a mean and needn't be a level. Weight in a distant band can pull a mark far out, and the centre too.", "The shares of the highest filled and the lowest empty state are means over any states that are degenerate with them. Those within 0.3 eV can differ, since a flatter band nearby can outweigh that state.", "These states are calculated without spin–orbit coupling, which would split Sn 5p.", "The remaining notes are on the crystal's structure and ground state.", "The gap in r²SCAN is typically 20 to 30% too narrow, by our tests."], "caution": "Some of these results are doubtful; see the notes after them.", "values": {"filled_shells": {"K 3p": {"electrons_per_atom": 6.0, "centre_eV": -11.38, "lower_mark_eV": -11.6, "upper_mark_eV": -11.3}, "Sn 5s": {"electrons_per_atom": 0.6, "centre_eV": -7.02, "lower_mark_eV": -8.4, "upper_mark_eV": -4.8}, "Sn 5p": {"electrons_per_atom": 0.9, "centre_eV": -4.36, "lower_mark_eV": -6.0, "upper_mark_eV": -2.2}, "Si 3p": {"electrons_per_atom": 0.9, "centre_eV": -4.26, "lower_mark_eV": -6.8, "upper_mark_eV": -1.7}, "O 2p": {"electrons_per_atom": 5.2, "centre_eV": -2.48, "lower_mark_eV": -6.1, "upper_mark_eV": -0.6}}, "shares_within_0.3_eV_of_the_valence_band_top_percent": {"O 2p": 98, "the rest": 1}, "shares_within_0.3_eV_of_the_conduction_band_bottom_percent": {"Sn 5s": 17, "O 2p": 8, "Si 3p": 1, "the rest": 74}, "shares_of_the_highest_filled_state_percent": {"O 2p": 99, "the rest": 1}, "shares_of_the_lowest_empty_state_percent": {"Sn 5s": 16, "O 2p": 5, "Si 3p": 1, "the rest": 78}}, "structure": {"cell": {"a": 6.871, "c": 10.054}, "sites": [["K", "4f", "1/3", "2/3", 0.0553], ["Sn", "2b", 0, 0, 0], ["Si", "6h", 0.382, 0.1261, 0.25], ["O", "6h", 0.4856, 0.3996, 0.25], ["O", "12i", 0.0155, 0.762, 0.6137]], "relaxed_in": "r²SCAN", "starting_structure": "a measured one from the Crystallography Open Database"}, "ground_state": {"method": "r²SCAN", "program": "our DFT code", "energy_above_hull_meV_per_atom": 0, "magnetic_order": "none"}, "notes_on_the_results": {"notes": ["The highest energy at which K 3p holds most of the states is −11.25 eV, and the next band begins 2.65 eV above that.", "The rest of the states lies in shells that aren't named, such as most elements' outer s, or in no orbital, as between the atoms. At the conduction-band bottom it is so large that the named shells are a poor description. Most metals' empty p shells aren't projected on, so their neighbours' counts and shares take in part of that weight."]}, "run_times": {"this_property": ["Our DFT code, r²SCAN single point with density of states (30 atoms, 75 k-points, 600-point k-mesh for the density of states): 38 s on 16 vCPUs (AMD EPYC)."]}}